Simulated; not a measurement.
{"formula": "Cs4V2O3S4", "space_group": "Pnma", "property": "effective masses", "method": {"name": "r²SCAN+rVV10 without spin–orbit coupling or phonons, as the bare bands' conductivity masses, averaged over each edge's carriers at 300 K", "program": "The DFT code and BoltzTraP2 26.3.1"}, "notes": ["A carrier's mass is the harmonic mean over directions.", "The distance to the next band is the least at one k-point, among the states within 0.1 eV of the edge.", "Values are capped at 50 mₑ. A heavier mass is only rough, and the interpolation's noise can make it far too light.", "Coordinates of k are in the reciprocal axes of the conventional cell.", "The remaining notes are on the crystal's structure and ground state.", "In our tests on thirteen oxides of pentavalent V, the gap in r²SCAN was from 13% narrower than the measured one to 30% wider, and more often wider."], "caution": "Some of these results are doubtful; see the notes after them.", "values": {"electron_mass_mₑ": 7.9, "electron_masses_by_direction_mₑ": {"along b": 3.3, "along a": 15, "along c": "over 50"}, "electron_density_of_states_mass_mₑ": 10, "effective_density_of_conduction_states_at_300_K_per_cm3": 8e+20, "conduction_bottom_at": "zone-boundary point k = (0, 0.5, 0.5)", "distance_to_the_next_conduction_band_eV": 0.0, "hole_mass_mₑ": 2.1, "hole_masses_by_direction_mₑ": {"along c": 1.1, "along a": 3.0, "along b": 6.1}, "hole_density_of_states_mass_mₑ": 2.4, "effective_density_of_valence_states_at_300_K_per_cm3": 9.1e+19, "valence_top_at": "Γ", "distance_to_the_next_valence_band_eV": 0.0}, "structure": {"cell": {"a": 13.287, "b": 8.718, "c": 12.234}, "sites": [["Cs", "4c", 0.0615, 0.25, 0.1416], ["Cs", "4c", 0.1616, 0.25, 0.4362], ["Cs", "4c", 0.336, 0.25, 0.0025], ["Cs", "4c", 0.4108, 0.25, 0.6458], ["V", "8d", 0.1648, 0.053, 0.7505], ["O", "4c", 0.2021, 0.25, 0.7357], ["O", "8d", 0.2421, 0.0524, 0.206], ["S", "8d", 0.0315, 0.0152, 0.6541], ["S", "8d", 0.1352, 0.0055, 0.9202]], "relaxed_in": "r²SCAN+rVV10", "starting_structure": "a measured one from the Crystallography Open Database"}, "ground_state": {"method": "r²SCAN+rVV10", "program": "dft", "energy_above_hull_meV_per_atom": 0, "magnetic_order": "none"}, "notes_on_the_results": {"notes": ["Electrons, whose edge lies at the zone-boundary point k = (0, 0.5, 0.5): 3.32 mₑ along b, 15.4 along a and 68 along c, with a harmonic mean of 7.88. Their density-of-states mass, with all bands and valleys, is 10.1 mₑ. Two bands meet at the edge, to within 5 meV."], "on_the_method": {"known_error": "We have no test on bands as narrow as its electrons', whose masses depend strongly on the functional, and whose real carriers often hop as small polarons, while in our tests the holes' masses of nine semiconductors were 13% off HSE06's."}}, "run_times": {"this_property": ["r²SCAN+rVV10 single point with band energies, 7 runs (52 atoms, 12 k-points): from 18 s (bands at 2 k-points) to 5.3 min (bands at 320 k-points) on 16 vCPUs (AMD EPYC), summing to 16 min.", "BoltzTraP2, band interpolation and Boltzmann transport (52 atoms, 22 bands, 358 irreducible k-points): 7 s on 4 vCPUs (Intel Xeon).", "Together these used 4.3 vCPU-hours."]}}